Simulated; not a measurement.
{"material": "amorphous SiO₂/largely crystalline HfO₂ with an oxide layer of 75% Ca and 25% In", "family": "dipole layers between amorphous silica and largely crystalline hafnia", "design": {"dopant": "In", "codopant": "Ca", "share": 75}, "added_cations_1e14_per_cm2": {"Ca": 5.44, "In": 1.81}, "method": "Learned potentials made this structure. NEP89 quenched the two films, and PET-MAD relaxed them, and then, with every mass set to 25 u, melted the middle of the stack at 5000 K, held it at 3200 K for 4.5 ps, cooled it to 1400 K in 9 ps and then to 100 K, and relaxed it. r²SCAN at 500 eV (PAW, Γ point, dipole correction) then relaxed it for up to 12 steps, towards 0.12 eV/Å. Atoms tagged 0 stayed where the potentials put them, and those tagged 2 moved as one body. The undoped stacks' and crystalline oxides' values were calculated beforehand in the DFT code, with the same PAW files. A threshold shift is the vacuum step of a blank, which is the same stack with a layer of HfO₂, less this stack's.", "check_against_measurements": "This method missed its check: for six elements, differences between mean shifts were 0.32 V off, where 0.25 was allowed and predicting no change gives 0.44. That supports a large change's direction, and not its size. The other quantities are unchecked. No measured shift was compared for Ca. No measured shift was compared for In.", "limits": "There is no silicon channel, gate metal or fixed charge, and the layer was put at the interface by hand. The potentials have no explicit long-range electrostatics. PET-MAD's energies favour large dipoles more than r²SCAN's do, so it probably exaggerates differences between layers. The slab's free faces can set its gap. The melt's height is fixed by an assumed volume for each oxide, which the added thickness mostly repeats.", "note": "This is one small glass. Its step scatters from glass to glass by 0.6 to 1.2 V, depending on the layer, so only the mean of many is a prediction. A state's shares are as the DFT code divides it among the atoms, and another division would give other shares.", "zero_of_the_shifts": "The blank only adds HfO₂ to HfO₂, which should shift nothing, yet its vacuum step lies 0.26 ± 0.05 V from that of the stack with no layer, for an unknown cause. So the zero of these shifts is unsure by about that much, and those from the blank were mostly more negative than the measured ones.", "threshold_shift_of_all_cells_V": {"mean": -0.703, "standard_error": 0.071, "cells": 127, "mean_from_the_stack_with_no_layer": -0.442}, "r2SCAN": {"vacuum_step_hafnia_less_silica_eV": 0.214, "slab_gap_eV": 3.47, "highest_filled_state_shares": {"Si": 0.0, "O": 0.95, "Hf": 0.05, "Ca": 0.0, "In": 0.0}, "lowest_empty_state_shares": {"Si": 0.05, "O": 0.56, "Hf": 0.09, "Ca": 0.07, "In": 0.23}, "threshold_shift_V": -1.462, "largest_force_left_eV_per_angstrom": 0.096, "dopants": {"Ca": {"effective_coordination_number": 4.25, "oxygen_bond_angstrom": 2.28, "share_of_its_oxygens_on_Si": 0.5, "share_of_its_oxygens_on_Hf": 0.5}, "In": {"effective_coordination_number": 5.72, "oxygen_bond_angstrom": 2.194, "share_of_its_oxygens_on_Si": 0.42, "share_of_its_oxygens_on_Hf": 0.75}}, "Si_O_Si_bridges": 43, "oxygens_on_one_Si": 10, "O_O_bonds": 0}, "structure_from_the_learned_potentials": {"cell_angstrom": [10.5, 10.5, 29.0], "elements": "Si O O O O O O Si O Si O O Si O Si Si O O O O O O O Si O Si Si Si O Si O O Si O Si O O O Si Si O O O O O O Si Si O O O O O O Si Si O O O O O Si Si O O O O Si O Si O Si Hf O O Hf O O Hf Hf Hf O O Hf O O Hf O O O O O O Hf Hf O O Hf O O O O O O O O Hf O O Hf O O Hf Hf O O Hf O O O O O O Hf O Hf O O O Hf O O O Hf Hf Hf Hf O O O O O Hf Hf O Ca In O Ca O Ca Ca Ca O O Ca O O O O In", "tags": "11101010101011101001100101010110001111101001011000011100110100110100000121111222111222112121221211121112111222122122121122212111121221212121222211111111111111111", "positions_angstrom": [[7.106, 3.44, 11.902], [3.172, 8.333, 11.718], [7.425, 3.802, 13.444], [4.388, 4.452, 6.285], [0.439, 9.012, 11.863], [7.135, 4.186, 6.218], [3.475, 4.229, 11.797], [8.097, 5.47, 6.593], [5.593, 2.845, 11.719], [2.338, 1.19, 6.029], [6.567, 1.085, 9.993], [5.652, 2.505, 7.662], [5.747, 6.346, 9.226], [7.19, 6.756, 9.822], [7.677, 4.329, 14.941], [0.326, 8.301, 8.654], [8.374, 8.42, 12.172], [5.387, 7.601, 8.262], [7.51, 8.94, 7.196], [6.874, 0.093, 12.334], [10.427, 6.116, 14.186], [2.685, 3.723, 7.997], [7.8, 0.941, 7.786], [3.71, 4.95, 13.266], [9.202, 10.196, 5.64], [7.656, 0.864, 11.161], [0.176, 9.542, 5.972], [0.885, 5.459, 13.06], [9.549, 5.746, 5.892], [3.962, 2.668, 11.404], [9.704, 5.83, 10.415], [5.148, 8.707, 6.0], [6.307, 1.23, 8.434], [0.181, 9.492, 7.586], [1.648, 8.041, 11.299], [8.22, 2.262, 11.673], [9.548, 8.417, 9.642], [4.577, 6.418, 10.359], [8.302, 5.557, 9.796], [5.132, 10.328, 6.257], [6.802, 8.754, 14.224], [1.743, 5.409, 6.057], [5.978, 4.854, 8.499], [0.478, 4.148, 12.279], [0.517, 6.892, 7.864], [3.607, 2.248, 9.831], [4.483, 7.353, 11.695], [0.481, 6.482, 6.29], [0.49, 7.967, 5.504], [2.345, 2.781, 5.572], [3.814, 0.568, 5.712], [4.461, 6.369, 12.974], [1.342, 6.544, 11.849], [2.252, 5.239, 13.919], [2.765, 4.144, 6.427], [6.256, 7.944, 6.932], [7.452, 4.487, 10.75], [5.747, 8.324, 11.772], [8.501, 5.274, 8.168], [3.134, 1.763, 12.436], [6.557, 0.323, 5.594], [7.849, 10.387, 6.525], [6.871, 9.021, 12.674], [9.054, 0.086, 10.867], [1.267, 0.123, 5.4], [1.049, 2.578, 9.745], [5.297, 0.058, 7.882], [2.272, 2.344, 8.742], [1.971, 1.234, 7.613], [5.749, 4.013, 7.108], [7.004, 6.656, 6.313], [9.461, 9.04, 11.12], [9.969, 2.156, 23.165], [7.256, 5.898, 14.892], [9.063, 0.575, 16.17], [0.55, 5.82, 19.514], [7.218, 0.29, 19.914], [3.571, 3.905, 23.592], [2.128, 7.404, 22.07], [4.719, 5.653, 23.158], [2.812, 3.986, 18.192], [4.397, 9.174, 17.93], [4.501, 3.965, 19.771], [9.967, 5.655, 23.174], [5.969, 5.654, 21.573], [6.011, 0.403, 23.539], [0.007, 2.125, 16.154], [1.731, 4.142, 19.821], [8.819, 7.407, 23.6], [4.607, 7.33, 19.513], [8.822, 0.412, 23.6], [1.94, 0.177, 19.832], [8.82, 3.904, 23.595], [4.718, 9.151, 23.164], [0.782, 9.117, 19.516], [0.718, 9.149, 21.588], [3.798, 0.349, 15.993], [7.922, 3.832, 17.909], [1.286, 0.929, 17.045], [0.762, 3.907, 23.538], [7.124, 7.442, 19.938], [4.291, 7.314, 16.092], [7.137, 3.974, 19.789], [3.246, 9.152, 21.776], [9.306, 2.382, 18.048], [4.606, 0.398, 19.6], [3.344, 7.396, 17.893], [8.498, 2.157, 21.776], [0.762, 0.406, 23.538], [7.384, 7.406, 22.067], [1.673, 6.014, 17.751], [3.57, 7.404, 23.591], [9.97, 9.155, 23.176], [5.673, 5.627, 19.488], [8.497, 9.158, 21.789], [3.243, 5.654, 21.775], [8.267, 0.59, 18.056], [0.725, 2.154, 21.583], [1.377, 3.693, 16.642], [6.728, 2.039, 17.999], [0.717, 5.658, 21.587], [3.249, 2.153, 21.782], [6.012, 3.91, 23.539], [5.442, 2.178, 19.525], [3.571, 0.402, 23.595], [5.792, 9.192, 19.463], [0.756, 1.772, 14.384], [6.698, 3.801, 16.142], [4.477, 4.183, 14.455], [7.385, 0.407, 22.072], [1.915, 7.369, 19.934], [8.496, 5.657, 21.786], [6.01, 7.4, 23.534], [8.377, 7.424, 18.238], [7.382, 3.907, 22.067], [3.086, 0.312, 17.89], [4.718, 2.154, 23.171], [9.51, 5.249, 18.226], [5.972, 2.16, 21.588], [3.74, 2.259, 18.036], [0.761, 7.406, 23.548], [5.972, 9.15, 21.582], [2.133, 3.903, 22.066], [2.134, 0.403, 22.068], [9.539, 7.453, 16.503], [0.707, 1.972, 12.105], [5.356, 5.563, 15.888], [7.123, 9.12, 17.782], [1.054, 4.816, 10.136], [4.252, 5.36, 17.754], [0.202, 9.516, 16.347], [8.642, 7.459, 14.41], [5.385, 9.301, 15.903], [1.601, 8.226, 9.68], [9.694, 9.721, 18.466], [3.063, 2.017, 14.74], [9.837, 7.444, 19.614], [1.857, 8.863, 17.736], [6.956, 5.884, 17.848], [9.132, 3.978, 15.661], [0.165, 5.506, 16.272]]}, "structure_after_r2SCAN": {"cell_angstrom": [10.5, 10.5, 29.0], "elements": "Si O O O O O O Si O Si O O Si O Si Si O O O O O O O Si O Si Si Si O Si O O Si O Si O O O Si Si O O O O O O Si Si O O O O O O Si Si O O O O O Si Si O O O O Si O Si O Si Hf O O Hf O O Hf Hf Hf O O Hf O O Hf O O O O O O Hf Hf O O Hf O O O O O O O O Hf O O Hf O O Hf Hf O O Hf O O O O O O Hf O Hf O O O Hf O O O Hf Hf Hf Hf O O O O O Hf Hf O Ca In O Ca O Ca Ca Ca O O Ca O O O O In", "tags": "11101010101011101001100101010110001111101001011000011100110100110100000121111222111222112121221211121112111222122122121122212111121221212121222211111111111111111", "positions_angstrom": [[7.062, 3.382, 11.798], [3.137, 8.317, 11.737], [7.347, 3.738, 13.326], [4.388, 4.452, 6.285], [0.4, 8.942, 11.845], [7.135, 4.186, 6.218], [3.438, 4.191, 11.713], [8.097, 5.47, 6.593], [5.557, 2.8, 11.604], [2.338, 1.19, 6.029], [6.558, 1.014, 9.979], [5.652, 2.505, 7.662], [5.72, 6.339, 9.225], [7.156, 6.738, 9.841], [7.614, 4.215, 14.826], [0.326, 8.301, 8.654], [8.318, 8.368, 12.1], [5.387, 7.601, 8.262], [7.51, 8.94, 7.196], [6.88, 0.053, 12.314], [10.356, 6.057, 14.035], [2.685, 3.723, 7.997], [7.8, 0.941, 7.786], [3.665, 4.897, 13.189], [9.202, 10.196, 5.64], [7.658, 0.812, 11.137], [0.176, 9.542, 5.972], [0.851, 5.42, 12.945], [9.549, 5.746, 5.892], [3.922, 2.629, 11.362], [9.668, 5.846, 10.416], [5.148, 8.707, 6.0], [6.307, 1.23, 8.434], [0.181, 9.492, 7.586], [1.632, 8.014, 11.269], [8.205, 2.228, 11.588], [9.53, 8.381, 9.608], [4.509, 6.413, 10.307], [8.278, 5.55, 9.79], [5.132, 10.328, 6.257], [6.725, 8.645, 14.136], [1.743, 5.409, 6.057], [5.978, 4.854, 8.499], [0.472, 4.104, 12.161], [0.517, 6.892, 7.864], [3.589, 2.197, 9.788], [4.44, 7.328, 11.66], [0.481, 6.482, 6.29], [0.49, 7.967, 5.504], [2.345, 2.781, 5.572], [3.814, 0.568, 5.712], [4.453, 6.306, 12.904], [1.347, 6.493, 11.734], [2.21, 5.234, 13.818], [2.765, 4.144, 6.427], [6.256, 7.944, 6.932], [7.437, 4.429, 10.66], [5.694, 8.318, 11.682], [8.501, 5.274, 8.168], [3.094, 1.722, 12.378], [6.557, 0.323, 5.594], [7.849, 10.387, 6.525], [6.823, 8.974, 12.608], [9.055, 0.039, 10.842], [1.267, 0.123, 5.4], [1.021, 2.575, 9.699], [5.297, 0.058, 7.882], [2.272, 2.344, 8.742], [1.971, 1.234, 7.613], [5.749, 4.013, 7.108], [7.004, 6.656, 6.313], [9.434, 8.985, 11.093], [9.833, 1.979, 22.968], [7.194, 5.781, 14.8], [8.959, 0.404, 15.963], [0.424, 5.644, 19.336], [7.095, 0.105, 19.706], [3.435, 3.728, 23.394], [1.992, 7.226, 21.873], [4.583, 5.476, 22.961], [2.709, 3.816, 18.013], [4.265, 9.011, 17.761], [4.371, 3.79, 19.581], [9.831, 5.478, 22.976], [5.833, 5.477, 21.376], [5.875, 0.226, 23.342], [-0.105, 1.966, 15.989], [1.608, 3.966, 19.62], [8.683, 7.229, 23.403], [4.485, 7.162, 19.336], [8.686, 0.235, 23.403], [1.805, 0.002, 19.626], [8.684, 3.727, 23.398], [4.582, 8.974, 22.966], [0.647, 8.939, 19.327], [0.582, 8.972, 21.391], [3.64, 0.163, 15.82], [7.812, 3.645, 17.757], [1.17, 0.777, 16.866], [0.626, 3.73, 23.341], [6.999, 7.27, 19.741], [4.134, 7.154, 15.916], [7.007, 3.804, 19.608], [3.11, 8.975, 21.579], [9.187, 2.195, 17.851], [4.476, 0.232, 19.425], [3.209, 7.24, 17.736], [8.362, 1.979, 21.579], [0.626, 0.228, 23.341], [7.248, 7.228, 21.869], [1.554, 5.842, 17.571], [3.434, 7.226, 23.393], [9.833, 8.978, 22.978], [5.541, 5.456, 19.313], [8.361, 8.98, 21.592], [3.107, 5.477, 21.578], [8.135, 0.402, 17.84], [0.589, 1.977, 21.385], [1.301, 3.523, 16.435], [6.61, 1.864, 17.815], [0.581, 5.481, 21.389], [3.113, 1.975, 21.584], [5.876, 3.733, 23.341], [5.314, 2.006, 19.338], [3.435, 0.224, 23.397], [5.67, 9.027, 19.278], [0.653, 1.618, 14.22], [6.63, 3.641, 15.986], [4.402, 4.085, 14.354], [7.249, 0.229, 21.875], [1.791, 7.196, 19.732], [8.36, 5.48, 21.588], [5.874, 7.223, 23.337], [8.248, 7.27, 18.06], [7.246, 3.73, 21.869], [2.96, 0.145, 17.739], [4.581, 1.976, 22.974], [9.393, 5.055, 18.057], [5.835, 1.983, 21.391], [3.634, 2.091, 17.817], [0.625, 7.229, 23.351], [5.836, 8.972, 21.384], [1.997, 3.726, 21.868], [1.998, 0.225, 21.87], [9.454, 7.289, 16.359], [0.668, 1.92, 12.019], [5.3, 5.451, 15.791], [6.996, 8.938, 17.58], [1.002, 4.799, 10.056], [4.132, 5.212, 17.592], [0.118, 9.359, 16.162], [8.549, 7.347, 14.304], [5.217, 9.143, 15.735], [1.606, 8.275, 9.659], [9.572, 9.56, 18.267], [2.945, 1.916, 14.706], [9.718, 7.274, 19.414], [1.729, 8.699, 17.549], [6.823, 5.717, 17.66], [9.081, 3.845, 15.484], [0.074, 5.359, 16.11]]}, "run_times": ["melt and quench of 2 cells with the learned potential PET-MAD, 64 runs (161 atoms): 2,178 to 7,550 s each on 4 vCPUs (AMD EPYC, Intel Xeon).", "r²SCAN relaxation, 127 runs (161 atoms): 115 to 838 s each on 16 vCPUs (AMD EPYC, Intel Xeon).", "HSE06 single point, 4 runs (161 atoms): 594 to 730 s each on 16 vCPUs (AMD EPYC)."]}